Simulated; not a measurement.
{"formula": "Na3Y(BO3)2", "space_group": "P2_1/c", "property": "refractive index and optical absorption", "method": {"name": "r²SCAN by independent particles, moved to HSE06's gap, without excitons, local fields, phonons or spin–orbit coupling", "program": "dft", "known_error": "In our tests on 54 crystals with direct gaps over 1.2 eV, it missed the refractive index measured below the gap by 3% on average, while Abbe numbers were about a quarter too high, and absorption near the edge was often only half the measured."}, "notes": ["The remaining notes are on the crystal's structure and ground state.", "The gap in r²SCAN is typically 20 to 30% too narrow, by our tests."], "values": {"refractive_index_at_long_wavelengths": 1.61, "electronic_permittivity": 2.59, "refractive_index_at_589_nm": 1.62, "refractive_index_at_589_nm_by_polarisation": {"at 15° from a": 1.61, "along b": 1.63, "at 43° from c": 1.64}, "birefringence_at_long_wavelengths": 0.029, "birefringence_at_589_nm": 0.03, "abbe_number": 58, "onset_of_direct_absorption_at_1_per_μm_eV": 6.38, "onset_above_band_gap_eV": 0.81, "onset_of_direct_absorption_at_10_per_μm_eV": 7.45, "direct_absorption_at_589_nm_per_μm": 0, "efficiency_of_an_ideal_solar_cell_0.5_μm_thick_by_direct_absorption_percent": 0.0}, "structure": {"cell": {"a": 6.47, "b": 8.485, "c": 11.991, "beta": 118.19}, "sites": [["Na", "4e", 0.0595, 0.203, 0.0699], ["Na", "4e", 0.3297, 0.5559, 0.1134], ["Na", "4e", 0.3987, 0.7001, 0.383], ["Y", "4e", 0.0958, 0.1274, 0.8279], ["B", "4e", 0.1703, 0.0574, 0.3797], ["B", "4e", 0.3626, 0.5882, 0.6241], ["O", "4e", 0.0789, 0.1159, 0.2561], ["O", "4e", 0.1426, 0.5999, 0.8936], ["O", "4e", 0.2358, 0.6914, 0.6577], ["O", "4e", 0.2529, 0.5082, 0.5102], ["O", "4e", 0.2697, 0.1637, 0.4768], ["O", "4e", 0.401, 0.064, 0.7972]], "relaxed_in": "r²SCAN", "starting_structure": "a measured one from the Crystallography Open Database"}, "ground_state": {"method": "r²SCAN", "program": "dft", "energy_above_hull_meV_per_atom": 0, "magnetic_order": "none"}, "notes_on_the_results": {"notes": ["Every transition is moved up by 1.10 eV, which makes the least direct gap 5.57 eV, as in HSE06. That is also its band gap.", "The transition across r²SCAN's least direct gap, at Γ, is forbidden or nearly so: its Kane energy 2|p|²/m is under 0.01 eV. The first transition at that point whose mean Kane energy is 1 eV or more lies 0.76 eV higher.", "Direct absorption that is under 1 per μm, but can still matter in a thick piece, begins at the least direct gap of 5.57 eV.", "Some polarisation reaches 1 per μm at 6.35 eV, and at 6.58 eV all of them do, a spread of 0.23 eV. The first polarisation lies nearly perpendicular to the bc plane and the last at 11° from c, 86° apart.", "Up to 13 eV, the mean ε₂, smoothed by 0.1 eV, has a peak of 3.3 at 9.9 eV.", "The onsets share the error of HSE06's gap. In our tests on crystals other than halides to which it gave 4 to 6 eV, HSE06 missed 14 measured band gaps by 0.4 eV on average, nearly always too narrow, and 28 edges of absorption by as much, either way."]}, "run_times": {"this_property": ["HSE06 single point with band energies (48 atoms, 12 k-points, bands at 6 k-points): 39 s on 16 vCPUs (AMD EPYC).", "r²SCAN single point with independent-particle optics (48 atoms, 36 k-points, 18-point k-mesh for the optics, 311 bands, k·p interpolation between the k-points): 63 s on 16 vCPUs (AMD EPYC).", "r²SCAN single point with independent-particle optics (48 atoms, 36 k-points, 1 k-point for the optics, 98 empty bands): 26 s on 16 vCPUs (AMD EPYC).", "Together these used 34 vCPU-minutes."]}}